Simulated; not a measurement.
{"formula": "K3SmGa3B12S12I", "space_group": "P6_322", "property": "relaxed structure and ground state", "method": {"name": "vdW-DF3-opt2", "program": "VASP 6.6.1", "in_general": "The crystal is relaxed with density functional theory in VASP, a plane-wave PAW code, using vdW-DF3-opt2, a nonlocal van der Waals functional, with spin. DFT starts from a learned potential's guess (PET-MAD or PET-OMat) where that lies near the starting structure, and from the starting structure too where the guess goes far. A few collinear magnetic orders are tried wherever a moment survives, and the relaxation keeps the starting symmetry unless such an order lowers it. All this is at 0 K, for perfectly ordered crystals, without zero-point energy, spin–orbit coupling or a Hubbard U. VASP gives the energies, forces and stresses, and our own optimiser moves the atoms and the cell, with the stress corrected for the finite cutoff.", "caveats": ["Sm's empty 4f level may really lie below the conduction band, and narrow the gap.", "Holding 4f in the core can leave false steps in formation energy against La and Lu, which keep it in the valence. We haven't measured them in vdW-DF3-opt2. A frozen 4f shell overstates the lanthanides' contraction. In our r²SCAN tests against measured cells, insulators' volumes were typically 2% too large with Pr or Nd and 1 to 2% too small with Dy to Tm, against 0.5% too large with Y, La or Lu.", "Spin–orbit coupling, which is left out, may narrow this gap. In our tests on 207 iodides, pooled over methods from PBE and r²SCAN to hybrids and G₀W₀, it took 0.2 eV off the gap in the median, and up to 0.5.", "Our PAW files hold the 4f electrons of Sm in the core, as those of a trivalent ion, so its 4f moments and levels are left out unless a method treats that shell by name."]}, "notes": ["Sm is calculated as trivalent, with its 4f electrons held in the core, so their moment and levels are left out."], "structure": {"cell": {"a": 12.848, "c": 9.259}, "sites": [["K", "6g", 0.7832, 0, 0], ["Sm", "2c", "1/3", "2/3", 0.25], ["Ga", "6g", 0.4589, 0, 0], ["B", "12i", 0.2039, 0.5358, 0.7841], ["B", "12i", 0.2525, 0.5882, 0.6055], ["S", "12i", 0.0664, 0.3899, 0.8193], ["S", "12i", 0.1584, 0.5042, 0.4454], ["I", "2b", 0, 0, 0.25]], "relaxed_in": "vdW-DF3-opt2", "starting_structure": "a measured one from the Crystallography Open Database", "before_relaxation": {"space_group": "P6_322", "cell": {"a": 12.921, "c": 9.318}, "sites": [["K", "6g", 0.7851, 0, 0], ["Sm", "2c", "1/3", "2/3", 0.25], ["Ga", "6g", 0.4618, 0, 0], ["B", "12i", 0.2034, 0.5358, 0.7832], ["B", "12i", 0.2504, 0.5879, 0.6062], ["S", "12i", 0.0645, 0.393, 0.8205], ["S", "12i", 0.1592, 0.5067, 0.4459], ["I", "2b", 0, 0, 0.25]]}}, "values": {"volume_Å3_per_atom": 20.68, "density_g_per_cm3": 2.81, "formation_energy_eV_per_atom": -0.83, "band_gap_eV": 2.46, "least_direct_gap_eV": 2.48, "magnetic_order_without_4f_moments": "none"}, "measured": ["Measured at an unlisted temperature: a = 12.921 Å and c = 9.318 Å (Guo et al., Chemical Communications, 2009; COD 7104623). The relaxed volume is 1.8% smaller. In the measured cell, the relaxed fractional coordinates put every atom within 0.06 Å of its measured place."], "notes_on_the_results": {"notes": ["Relaxed K₃SmGa₃B₁₂S₁₂I: space group P6_322, 64 atoms in the primitive cell, 20.68 Å³ per atom, 2.81 g/cm³", "Neighbours: K has 6 S (2 at 3.24, 2 at 3.54 and 2 at 3.97 Å) and 2 I at 3.62 Å. Sm has 6 S at 2.83 Å [SmS₆ octahedron, angles 83 to 100°]. Ga has 4 S (2 at 2.25 and 2 at 2.36 Å) [GaS₄ tetrahedron, angles 102 to 117°]. B1 and B2 have 5 B at 1.76 to 1.81 Å and 1 S at 1.85 to 1.88 Å. S1 has 1 B at 1.85 Å, 1 Ga at 2.25 Å (B–S–Ga 95°) and 2 K at 3.54 and 3.97 Å. S2 has 1 B at 1.88 Å, 1 Ga at 2.36 Å (B–S–Ga 95°), 1 Sm at 2.83 Å and 1 K at 3.24 Å. I has 6 K at 3.62 Å. The shortest K–B distance is 4.33 Å.", "Formation energy: −0.830 eV per atom, from bcc K (space group Im-3m), rhombohedral Sm (space group R-3m), α-Ga (space group Cmce), α-rhombohedral B (space group R-3m), orthorhombic S₈ (space group Fddd) and solid I₂ (space group Cmce).", "Holding 4f in the core can leave false steps in formation energy against La and Lu, which keep it in the valence. We haven't measured them in vdW-DF3-opt2. A frozen 4f shell overstates the lanthanides' contraction. In our r²SCAN tests against measured cells, insulators' volumes were typically 2% too large with Pr or Nd and 1 to 2% too small with Dy to Tm, against 0.5% too large with Y, La or Lu. Sm's empty 4f level may really lie below the conduction band, and narrow the gap.", "Magnetism: no moments survive from a start with parallel spins. Sm's 4f moment is left out, since its 4f electrons are held in the core.", "Band gap (vdW-DF3-opt2): 2.46 eV, indirect, from Γ to a point near k = (0, 0, 0.43). At their nearest, the two edges' k-points lie 0.29 Å⁻¹ apart. The least direct gap is 2.48 eV, at Γ. Spin–orbit coupling, which is left out, may narrow this gap. In our tests on 207 iodides, pooled over methods from PBE and r²SCAN to hybrids and G₀W₀, it took 0.2 eV off the gap in the median, and up to 0.5. Here k is in the reciprocal axes of the conventional cell."]}, "run_times": {"this_calculation": ["The learned potential PET-OMat, first guess at the structure, which DFT may not use (64 atoms): 14 s on 4 vCPUs (Intel Xeon).", "VASP, vdW-DF3-opt2 single point, 2 runs (64 atoms): 11 min (36 k-points) and 13 min (2×2×2 k-mesh, spin-polarised, light settings) on 32 vCPUs.", "The learned potential PET-OMat, finite-difference Hessian to precondition DFT's relaxation (64 atoms): 12 s on 4 vCPUs (Intel Xeon).", "VASP, vdW-DF3-opt2 relaxation (64 atoms, 2×2×2 k-mesh, 4 steps): 28 min on 32 vCPUs (AMD EPYC).", "VASP, vdW-DF3-opt2 single point with band energies (64 atoms, 12 k-points, bands at 46 k-points): 24 min on 32 vCPUs (Intel Xeon).", "Together these used 40 vCPU-hours."]}}